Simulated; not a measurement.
{"formula": "Mn2FeGeC", "space_group": "C2/m", "property": "Bader charges", "method": {"name": "r²SCAN, with Bader's analysis of the density", "program": "our DFT code", "known_error": "In our tests on over 100 crystals, our DFT code's and VASP's mean charges of an element differed by 0.01 e in the median, and by about 0.3 e at most, in perchlorates, where our DFT code's match a calculation with all the electrons."}, "notes": ["A Bader charge is not an oxidation state: in a salt it's usually smaller, and in an alloy it also counts how the atoms share the space.", "Our own script averages the atoms' charges, and gives any maximum of the density on a bond between two like atoms of a non-metal or metalloid to those atoms.", "Electrons between the atoms, as in an electride, count as an atom's unless the density has a maximum there.", "The remaining notes are on the crystal's structure and ground state.", "r²SCAN puts the magnetic metals Cr, Fe and Co too low in energy beside many of their compounds, so one that has been made can seem unstable, most of all where that element is among its competing phases.", "r²SCAN can give a metal moments that are too large, or that the real one lacks, and can choose the wrong order."], "structure": {"cell": {"a": 5.681, "b": 5.62, "c": 3.851, "beta": 94.42}, "sites": [["Mn", "4e", 0.25, 0.25, 0], ["Fe", "2c", 0, 0, 0.5], ["Ge", "2d", 0, 0.5, 0.5], ["C", "2a", 0, 0, 0]], "relaxed_in": "r²SCAN", "starting_structure": "a calculated one from the Alexandria database"}, "values": {"mean_charges_e": {"Mn": 0.82, "Fe": 0.58, "Ge": -0.63, "C": -1.59}, "mean_basin_volumes_Å3": {"Mn": 10.6, "Fe": 11.1, "Ge": 19.1, "C": 9.9}}, "ground_state": {"method": "r²SCAN", "program": "our DFT code", "energy_above_hull_meV_per_atom": 69, "magnetic_order": "antiferromagnetic"}, "notes_on_the_results": {"notes": ["The remaining notes are on the crystal's structure and ground state.", "The crystal's relaxation began in space group P4/mmm with 5 atoms in the primitive cell, and didn't keep that symmetry."]}, "run_times": {"this_property": ["Our DFT code, r²SCAN single point with Bader charges (10 atoms, 9×9×9 k-mesh, spin-polarised): 46 s on 16 vCPUs (AMD EPYC)."]}}